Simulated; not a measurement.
{"formula": "CuInS2", "space_group": "I-42d", "property": "the optical frequencies, with the atoms that move in each", "method": {"name": "lattice dynamics at Γ, starting from the crystal as relaxed in r²SCAN0", "program": "our DFT code", "run_in": "r²SCAN0", "as_run": ["Our DFT code calculated the vibrations at Γ by perturbation theory in r²SCAN0, for the relaxed crystal. The force constants come from a coarser k-mesh than usual, and are corrected by the change that r²SCAN shows between the two."], "in_general": "The harmonic frequencies at the zone centre of the primitive cell are calculated in the ground state's own method and magnetic order, for a metal or an insulator. They leave out the longitudinal shift, anharmonicity and the rest of the zone, so they can't show that a crystal is stable. Against 15 or more crystals' measurements, r²SCAN's and HSE06's highest frequency was typically 2 or 3% off, more if soft. Our DFT code gives the force constants, or VASP the forces on displaced atoms, from which our own scripts take them. The scripts impose the crystal's symmetry and the acoustic sum rule, and find the modes."}, "notes": ["Our DFT code calculated the vibrations at Γ by perturbation theory in r²SCAN0, for the relaxed crystal. The force constants come from a coarser k-mesh than usual, and are corrected by the change that r²SCAN shows between the two."], "values": {"lowest_optical_vibration_at_Γ_in_cm⁻¹": 72, "highest_vibration_at_Γ_without_the_longitudinal_shift_in_cm⁻¹": 341}, "structure": {"cell": {"a": 5.516, "c": 11.145}, "sites": [["Cu", "4a", 0, 0, 0], ["In", "4b", 0, 0, 0.5], ["S", "8d", 0.2294, 0.25, 0.125]], "relaxed_in": "r²SCAN0", "starting_structure": "a measured one from the Crystallography Open Database"}, "notes_on_the_results": {"notes": ["Optical vibrations at Γ in cm⁻¹, each with the element that has the largest share of its kinetic energy: 72 (×2, 65% Cu), 82 (55% Cu), 92 (60% Cu), 92 (×2, 58% In), 137 (×2, 63% Cu), 160 (57% In), 232 (75% S), 239 (×2, 80% S), 272 (100% S), 299 (×2, 79% S), 300 (100% S), 331 (×2, 87% S), 332 (87% S), 334 (88% S), 341 (100% S). In a polar crystal these are the transverse frequencies.", "Each element's frequency in cm⁻¹, if one of its atoms moved in every primitive cell, all in step, with the other atoms held, as a root mean square over sites and directions: Cu 118, In 155 and S 281. The root mean square of all the frequencies at Γ, with the three acoustic ones as zero, is 221 cm⁻¹."]}, "run_times": {"this_calculation": ["Our DFT code, r²SCAN0 DFPT Γ-point phonons with their ground state (8 atoms, 32 k-points): 6.7 min on 16 vCPUs (Intel Xeon).", "Our DFT code, r²SCAN DFPT Γ-point phonons with their ground state (8 atoms, 32 k-points): 2.5 min on 4 vCPUs (AMD EPYC).", "Our DFT code, r²SCAN DFPT Γ-point phonons with their ground state (8 atoms, 245 k-points): 4.3 min on 16 vCPUs (Intel Xeon).", "Together these used 3.1 vCPU-hours."]}}